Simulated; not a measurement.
{"reaction": "PCl2(SMe) → PCl2 + SMe", "what": "Loss of SMe from dichloro(methanethiolato)phosphine as a radical, in the gas", "ligands": {"SMe": "methanethiolato"}, "about": "Each species is calculated as one uncharged molecule in vacuum, in its lowest form found, whatever its form in a real solid, liquid or vapour. Molecules are chosen to fill series, and some have never been made.", "series": ["Loss of SMe from MCl2(SMe) as a radical, in the gas", "Loss of X from PCl2X as a radical, in the gas", "Loss of SMe from P(SMe)Z2 as a radical, in the gas"], "method": {"program": "The DFT code, in Gaussian basis sets, with all electrons and scalar relativity (X2C).", "structures": "Shapes, conformers and spins were searched with the learned potential OrbMol-v2. The lowest few of each spin were then relaxed in PBE0-D3(BJ), which also gave the harmonic vibrations. That used x2c-TZVPPall on C and H, and the energies' basis on other atoms.", "energies": "Single points on those structures, each with a search for lower electronic states, in x2c-TZVPPall (quadruple zeta from K on) with added diffuse functions, and with no counterpoise correction. Open shells are unrestricted, and so is a singlet where that lowers it. Each species has the spin that is lowest in ωB97M-V, which is the main method. ωB97M(2) is a double hybrid.", "CCSD(T)": "On restricted Hartree–Fock orbitals, in x2c-TZVPPall, plus MP2's change on going to x2c-QZVPPall with added diffuse functions. Hf to Hg instead have cc-pwCVTZ-PP and cc-pwCVQZ-PP, with core potentials. The valence is correlated, with any shells just under it, and the rest is frozen. It isn't extrapolated to a complete basis.", "thermal_terms": "An ideal gas at 1 bar, of rigid rotors with PBE0-D3(BJ)'s unscaled harmonic vibrations. The entropy of modes under about 100 cm⁻¹ is damped by Grimme's formula. Only one conformer counts, so entropies and free energies of floppy molecules are rough. All the methods share these terms, and the spin–orbit shift.", "charges_and_bond_orders": "Intrinsic charges and spin populations come from the DFT code's own form of intrinsic atomic orbitals, and bond orders are Wiberg–Mayer indices in similar orbitals.", "spin_orbit_coupling": "Only degenerate radicals' first-order lowering is counted, from their PBE0 orbitals, or for a free atom from the DFT code's built-in PBE atom."}, "check_against_measurements": "This reaction counts as unchecked, as the check had too few cases like it. On 36 measured main-group bond enthalpies (nearly all to H, halogens or alkyls, and none of them to Ga or In), ωB97M-V is off by a mean of 10 kJ/mol (3.1%), and passes the marks that were set beforehand.", "check_of_the_search": "Of 139 random reactions that were searched again, with 2.5 times the effort and other random starts, 0 of 263 species and 2 of 32 saddles came out over 4 kJ/mol lower. The largest fall in a barrier was 41 kJ/mol (13%). The reaction enthalpies moved by a mean of 0.1 kJ/mol (0.04%). That leaves out 1 whose repeat hadn't ended.", "products_less_reactants": {"enthalpy_at_298_K_kJ_per_mol": {"ωB97M-V": 260.9, "PBE0-D3(BJ)": 254.8, "r²SCAN-D4": 247.6, "ωB97M(2)": 262.2, "CCSD(T)": 255.7}, "agreement": "The 5 values agree on its sign. They span 15 kJ/mol, or 6% of ωB97M-V's.", "its_parts_kJ_per_mol": {"ωB97M-V electronic energy": 273.0, "spin–orbit shift": -2.2, "PBE0-D3(BJ) zero-point energy": -12.1, "heating to 298 K": 2.2}, "PBE0-D3(BJ)_entropy_at_298_K_J_per_mol_K": 170, "ωB97M-V_Gibbs_energy_at_1_bar_kJ_per_mol": {"298 K": 210, "500 K": 175, "700 K": 141}, "D3(BJ)_dispersion's_part_of_PBE0's_value_kJ_per_mol": 13.5}, "the_broken_bond_in_PBE0-D3(BJ)": {"ligand": "SMe", "distances_Å": {"P–S": 2.079}, "bond_order": 1.07, "relaxed_force_constant_N_per_m": 226, "ligand's_intrinsic_charge_e": -0.04, "ligand's_Bader_charge_e": -0.26, "electronic_energy_to_part_the_unrelaxed_fragments_kJ_per_mol": 270, "their_relaxation_afterwards_kJ_per_mol": {"the rest": -3, "the ligand": -1}}, "ceilings_on_the_rate": {"method": "A rough ceiling, as no path was searched: the equilibrium constant, times the rate at which the two products would rejoin if every collision of hard spheres 5 Å across did so, and at most kT/h. A barrier to rejoining, a change of spin or the need to line up makes the real rate lower, perhaps by powers of ten. It's the forward rate alone, in the high-pressure limit, so a small molecule at a reactor's pressure can be far slower, and a surface far faster. The rates aren't checked against measurements, and an error of 10 kJ/mol changes one 8-fold at 300 °C. The methods share their entropies, whose error can be tenfold too, and isn't in the spread.", "200 °C": {"log10_of_the_rate_per_s": {"ωB97M-V": -10.0, "PBE0-D3(BJ)": -9.3, "r²SCAN-D4": -8.5, "ωB97M(2)": -10.2, "CCSD(T)": -9.4}, "spread_across_methods_in_powers_of_ten": 1.6, "in_ωB97M-V": {"set_by": "the products' parting", "ΔH_kJ_per_mol": 260, "log10_of_the_prefactor_of_exp(−ΔH/RT)_per_s": 18.6}}, "300 °C": {"log10_of_the_rate_per_s": {"ωB97M-V": -5.0, "PBE0-D3(BJ)": -4.5, "r²SCAN-D4": -3.8, "ωB97M(2)": -5.1, "CCSD(T)": -4.5}, "spread_across_methods_in_powers_of_ten": 1.3, "in_ωB97M-V": {"set_by": "the products' parting", "ΔH_kJ_per_mol": 259, "log10_of_the_prefactor_of_exp(−ΔH/RT)_per_s": 18.5}}, "400 °C": {"log10_of_the_rate_per_s": {"ωB97M-V": -1.5, "PBE0-D3(BJ)": -1.0, "r²SCAN-D4": -0.5, "ωB97M(2)": -1.6, "CCSD(T)": -1.1}, "spread_across_methods_in_powers_of_ten": 1.1, "in_ωB97M-V": {"set_by": "the products' parting", "ΔH_kJ_per_mol": 257, "log10_of_the_prefactor_of_exp(−ΔH/RT)_per_s": 18.5}}}, "species": [{"species": "PCl2(SMe)", "name": "dichloro(methanethiolato)phosphine", "formula": "CH3Cl2PS", "spin": "singlet", "starts_relaxed": {"by the learned potential": 24, "by DFT, until clearly higher": 3}, "in_PBE0-D3(BJ)": {"bonds_to_the_centre": [{"ligand": "Cl", "count": 2, "distances_Å": {"P–Cl": 2.068}, "bond_order": 0.88, "relaxed_force_constant_N_per_m": 224, "ligand's_intrinsic_charge_e": -0.27}, {"ligand": "SMe", "count": 1, "distances_Å": {"P–S": 2.079}, "bond_order": 1.07, "relaxed_force_constant_N_per_m": 226, "ligand's_intrinsic_charge_e": -0.04}], "angles_degrees": {"Cl–P–Cl": [99], "Cl–P–S": [103]}, "centre's_charge_e": {"intrinsic": 0.58, "Bader": 1.38}, "dipole_moment_D": 1.81, "highest_filled_level_eV": -7.64, "orbital_gap_eV": 6.14, "zero_point_energy_kJ_per_mol": 113.0, "entropy_at_298_K_J_per_mol_K": 362, "strongest_harmonic_infrared_bands_[cm⁻¹,km/mol]": [[481, 139], [505, 90], [971, 13], [1454, 11], [1470, 10]], "atoms_Å": "P 0.000 0.000 0.000; Cl -0.193 -0.766 1.911; Cl -0.174 2.011 0.449; C 2.869 0.523 1.031; S 2.032 -0.217 -0.386; H 2.602 -0.006 1.944; H 2.613 1.577 1.110; H 3.936 0.416 0.841"}}, {"species": "PCl2", "name": "phosphorus dichloride", "formula": "Cl2P", "spin": "doublet", "⟨S²⟩_in_ωB97M-V": 0.753, "starts_relaxed": {"by the learned potential": 8, "by DFT, until clearly higher": 3}, "in_PBE0-D3(BJ)": {"bonds_to_the_centre": [{"ligand": "Cl", "count": 2, "distances_Å": {"P–Cl": 2.034}, "bond_order": 1.05, "relaxed_force_constant_N_per_m": 269, "ligand's_intrinsic_charge_e": -0.21}], "angles_degrees": {"Cl–P–Cl": [102]}, "centre's_charge_e": {"intrinsic": 0.42, "Bader": 1.13}, "centre's_intrinsic_spin_population": 0.84, "dipole_moment_D": 0.57, "highest_filled_level_eV": -6.64, "orbital_gap_eV": 3.46, "zero_point_energy_kJ_per_mol": 7.6, "entropy_at_298_K_J_per_mol_K": 287, "strongest_harmonic_infrared_bands_[cm⁻¹,km/mol]": [[207, 1], [524, 145], [534, 38]], "atoms_Å": "P 0.000 0.000 0.000; Cl -0.631 -0.293 1.912; Cl 1.690 -1.129 -0.078"}}, {"species": "SMe", "name": "methanethiyl radical", "formula": "CH3S", "smiles": "C[S]", "spin": "doublet", "⟨S²⟩_in_ωB97M-V": 0.753}], "run_times": ["search over shapes, conformers and spins, with the learned potential OrbMol-v2, 3 runs (3 to 8 atoms): 11 to 43 s each on 4 vCPUs (AMD EPYC, Intel Xeon).", "PBE0-D3(BJ) relaxations and vibrations, in the DFT code, 3 runs (3 to 8 atoms): 29 to 246 s each on 4 vCPUs (AMD EPYC).", "single points in four functionals, with PBE0's charges and bond orders, in the DFT code, 3 runs (3 to 8 atoms): 11 to 64 s each on 4 vCPUs (AMD EPYC).", "CCSD(T) in a triple-zeta basis, and MP2 in a quadruple-zeta one, in the DFT code (8 atoms): 37 s on 8 vCPUs (AMD EPYC).", "CCSD(T) in a triple-zeta basis, and MP2 in a quadruple-zeta one, in the DFT code, 2 runs (3 to 5 atoms): 9 to 15 s each on 4 vCPUs (AMD EPYC).", "PBE0-D3(BJ) single points of the two unrelaxed fragments, in the DFT code (3 atoms): 8 s on 4 vCPUs (AMD EPYC)."]}